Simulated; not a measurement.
{"subject": "2H-WS₂ with As on 6.25% of the S sites (2.3×10²¹ cm⁻³)", "series": ["Dopants on 6.25% of the S sites of 2H-WS₂ (2.3×10²¹ cm⁻³)", "As on S in 2H-WS₂"], "host": {"name": "2H-WS₂", "space_group": "P6_3/mmc", "conventional_vectors_ang": {"a": [3.17, 0.0, 0.0], "b": [-1.585, 2.746, 0.0], "c": [0.0, 0.0, 12.494]}, "about": "Its lattice was relaxed beforehand in our DFT code, with r²SCAN+rVV10. It's the bulk layered crystal, and not a monolayer. Where the cell has several layers, only one holds a dopant.", "conduction_edge_at": "0.53 of the way from Γ to K", "valence_edge_at": "Γ"}, "cell": {"about": "One neutral dopant in a periodic cell with the undoped lattice, so the dopants form an ordered array, all of them substitutional, with no pairs, clusters or compensating defects. It doesn't show whether so much can be dissolved, or how much of it would be active in a real sample. In particular, one neutral dopant can't form a negative DX centre by taking another's electron.", "formula": "W8S15As", "nearest_dopants_apart_ang": 6.3, "vectors_ang": [[3.17, 5.491, 0.0], [-3.17, 5.491, 0.0], [0.0, 0.0, 12.494]]}, "structure": {"method": "r²SCAN+rVV10 in VASP 6.6.1 (our patched build), on a k-mesh of 4×4×4, shifted off Γ, with our own optimiser. PBEsol first relaxed 6 starts with no symmetry in a cell of 72 atoms: the dopant on its site, with its neighbours moved out or in, with a bond broken in either of two ways, and shaken. r²SCAN+rVV10 then relaxed the lowest few there, each with the symmetry that it nearly had, and the best once more with no symmetry and a bond stretched. The lowest, and up to three others that might be lower at this concentration, were then relaxed in this cell. A form with less symmetry is taken only if it's lower by about 0.03 eV. In r²SCAN+rVV10, a dopant whose valence differs from the replaced atom's began with a moment, and unless one is given lost it, or was lower without it. A hybrid's own relaxation, which wasn't run, might trap a carrier that this leaves free. On a k-mesh of 6×6×6, shifted off Γ, the best form's forces were large, so it was relaxed again there.", "site": "S site, beside 3 W", "point_group": "3m", "keeps_the_site's_symmetry": true, "dopant's_move_ang": 0.19, "bonds_ang": ["W 2.535", "W 2.535", "W 2.535"], "the_replaced_atom's_bonds_ang": ["W 2.409", "W 2.409", "W 2.409"], "atoms_near_the_dopant_ang": ["As 0.000 0.000 0.000", "W 0.000 1.830 1.754", "W 1.585 -0.915 1.754", "W -1.585 -0.915 1.754"]}, "lattice_strain": {"method": "r²SCAN+rVV10 in VASP 6.6.1 (our patched build): the doped cell's stress, less the undoped cell's and corrected for the plane waves' cutoff and the forces left on its atoms, over the host's stiffness. This is the strain that would free the cell, to first order, averaged over the dopant's orientations. It includes the free carriers' own effect. The bands below are at the undoped lattice, and the gap's further change is the undoped host's under this strain, in r²SCAN+rVV10.", "known_error": "Against measured lattices, for 17 dopants in Si, Ge, diamond, GaAs, GaSb and two oxides, the median error in the strain over the dopants' density was 0.25 Å³, or 9%, with every sign right, which passed our check. In those oxides, Nb's in SrTiO₃ was 1% too large, and Sn's in In₂O₃ 37% too small. It has no layered host.", "mean_linear_strain_percent": 0.004, "by_axis_percent": {"across c": 0.478, "along c": -0.944}, "linear_strain_over_the_dopants'_density_ang3": 0.02, "gap's_further_change_eV": -0.055}, "bands": {"method": "Each method is a self-consistent run in VASP 6.6.1 (our patched build) on the structure above, with a Gaussian smearing of 0.08 eV and no spin–orbit coupling. Our own script unfolds its orbitals by projecting them on the host's Bloch states. A doped cell's band edge is where most of the weight of the host's edge state has gone, so the dopant's own states may lie in the gap beyond it. Where the dopant splits degenerate states, an edge or valley is the mean of those that fold onto one k-point of the cell. Changes are from the same cell with no dopant, and an edge's own shift is against the mean potential at the cores of the host's atoms beyond the dopant's neighbours. A share on an atom is that of the weight within all the atoms' spheres. Carriers count as free where over half of their orbital (or 35%, if that gives a whole number of them) lies on the host's few states nearest the edge, or nearly all on its nearest dozen, and the edge itself holds some. Two filled orbitals that share one such state evenly count as one. The plane waves reach 330 eV, with the PAW files As_GW, S_GW and W_sv. The undoped host's Fermi surface for that many carriers comes from fine k-meshes of its primitive cell, in the same method, at 0 K, and gives the rigid bands' values. The unfolded band's shift and slope at 4 pairs of k-points then give the values with the dopant, and those with the same carriers in a uniform background in its place. Those points lie away from the array's Bragg planes, on HSE06's surface for the nearest of 0.5, 1, 2 or 3 carriers in the cell. An ordered array also slows an orbital just by mixing in the host's states that it folds nearby, as a random alloy wouldn't. So the slope is divided by that which the same mixture of up to 14 of the nearest would have in the rigid bands. The Fermi level and the edges keep the array's repulsion between those states, except among nearly level ones, whose mean is taken. The optical mass is ne²/ε₀ωp², with ωp unscreened, so a measured plasma edge lies lower by about √ε∞. It has no enhancement by phonons. None of these functionals has the carriers' dynamical screening, which narrows a real doped crystal's gap, and only the hybrid has part of their exchange.", "known_error": "The masses missed our check against measured plasma energies: for 10 pairs of host and dopant, HSE06's median error was 32%, and the meta-GGAs' 19 to 34%. In HSE06, Mo in In₂O₃ got no mass, and counts as a miss. P in Ge was within 1%, Sn in In₂O₃ about 10% too light, C in GaAs 45% too heavy, and Nb in SrTiO₃ 65% too light. Two labs' masses for Al in ZnO themselves differ by a factor of 1.8. The rise of the absorption edge, or of the Fermi level over the valence edge, missed our check: for 10 donors in oxides and GaN, HSE06's was always above the measured one, by a median of 0.24 eV, or 82%, and the meta-GGAs' by 0.23 to 0.29 eV. It had the right order in 39 of the 41 pairs of one lab's samples that differ by over 0.05 eV. The gap's narrowing by carriers missed our check: for Si in β-Ga₂O₃ and Zn in GaAs, HSE06 gave only about 12% of that inferred from measurements, and the meta-GGAs about 5%. In our tests on F in ZnO and Al in Si, a cutoff of 620 eV with finer grids moved the meta-GGAs' change of gap, Fermi level and mass by at most 1%. For Al in 54 atoms of Si, a finer k-mesh moved HSE06's by 3%, 1% and under 1%. The array's shape matters. For 147 dopants in two shapes of cell, scaled to one concentration, r²SCAN's change of gap differed by a median of 0.012 eV (28% of it), and for one in ten by over 0.04 eV, or more than its own size. Between two shapes of cell, for 120 donors and acceptors in r²SCAN, the dopant's effect on the Fermi level differed by a median of 0.006 eV (2% of its depth), and for one in ten by over 0.04 eV (9%). Its effect on the mass differed by under 4% of the mass for nine in ten. ", "HSE06, a screened hybrid": {"k_mesh": "3×3×3, through Γ", "spin": "It was run without spin.", "outcome": "Each dopant gives 1 free hole to the host's valence band, or 2.3×10²¹ cm⁻³.", "undoped_gap_eV": 1.576, "gap_change_eV": -0.25, "conduction_edge": {"shift_eV": 0.056, "weight_kept_percent": 95, "on_the_dopant_percent": 0.9}, "valence_edge": {"shift_eV": 0.306, "weight_kept_percent": 93, "on_the_dopant_percent": 6.3}, "next_valleys": [{"band": "conduction", "at": "0.25 of the way from K to H", "from_the_edge_when_undoped_eV": 0.125, "change_eV": 0.06}], "free_holes": {"undoped_in_a_uniform_background": {"gap_change_eV": -0.065, "fermi_level_below_the_valence_edge_eV": 0.773, "optical_mass_in_electron_masses": 0.756, "unscreened_plasma_energy_eV": 2.05}, "undoped_with_rigid_bands": {"fermi_level_below_the_valence_edge_eV": 0.745, "optical_mass_in_electron_masses": 0.776, "optical_mass_by_axis": {"across c": 0.676, "along c": 1.1}, "unscreened_plasma_energy_eV": 2.02, "states_at_the_fermi_level_per_eV_cm3": 9.6e+21}}, "notes": ["We couldn't follow the unfolded band at the sampled k-points, where the dopant mixes strongly with it or another band crosses it, so it's given no Fermi level or mass."]}, "r²SCAN, a meta-GGA": {"k_mesh": "6×6×6, shifted off Γ", "spin": "It was started with a moment, and lost it.", "outcome": "Each dopant gives 1 free hole to the host's valence band, or 2.3×10²¹ cm⁻³.", "undoped_gap_eV": 1.149, "gap_change_eV": -0.151, "conduction_edge": {"shift_eV": 0.051, "weight_kept_percent": 94, "on_the_dopant_percent": 0.8}, "valence_edge": {"shift_eV": 0.203, "weight_kept_percent": 93, "on_the_dopant_percent": 6.0}, "next_valleys": [{"band": "conduction", "at": "0.25 of the way from K to H", "from_the_edge_when_undoped_eV": 0.168, "change_eV": null}], "free_holes": {"undoped_in_a_uniform_background": {"gap_change_eV": 0.021, "fermi_level_below_the_valence_edge_eV": 0.725, "optical_mass_in_electron_masses": 0.859, "unscreened_plasma_energy_eV": 1.92}, "undoped_with_rigid_bands": {"fermi_level_below_the_valence_edge_eV": 0.729, "optical_mass_in_electron_masses": 0.849, "optical_mass_by_axis": {"across c": 0.76, "along c": 1.11}, "unscreened_plasma_energy_eV": 1.93, "states_at_the_fermi_level_per_eV_cm3": 9.6e+21}, "rigid_bands'_change_with_spin_orbit_coupling": {"fermi_level's_depth_eV": -0.058, "optical_mass_percent": 0}}, "notes": ["We couldn't follow the unfolded band at the sampled k-points, where the dopant mixes strongly with it or another band crosses it, so it's given no Fermi level or mass."]}, "TASK, a meta-GGA made for band gaps": {"k_mesh": "6×6×6, shifted off Γ", "spin": "It was started with a moment, and lost it.", "outcome": "Each dopant gives 1 free hole to the host's valence band, or 2.3×10²¹ cm⁻³.", "undoped_gap_eV": 1.374, "gap_change_eV": -0.188, "conduction_edge": {"shift_eV": 0.042, "weight_kept_percent": 92, "on_the_dopant_percent": 0.6}, "valence_edge": {"shift_eV": 0.23, "weight_kept_percent": 93, "on_the_dopant_percent": 5.9}, "next_valleys": [{"band": "conduction", "at": "0.25 of the way from K to H", "from_the_edge_when_undoped_eV": 0.022, "change_eV": null}], "free_holes": {"undoped_in_a_uniform_background": {"gap_change_eV": 0.011, "fermi_level_below_the_valence_edge_eV": 0.757, "optical_mass_in_electron_masses": 0.835, "unscreened_plasma_energy_eV": 1.95}, "undoped_with_rigid_bands": {"fermi_level_below_the_valence_edge_eV": 0.754, "optical_mass_in_electron_masses": 0.826, "optical_mass_by_axis": {"across c": 0.724, "along c": 1.15}, "unscreened_plasma_energy_eV": 1.96, "states_at_the_fermi_level_per_eV_cm3": 9.5e+21}}, "notes": ["We couldn't follow the unfolded band at the sampled k-points, where the dopant mixes strongly with it or another band crosses it, so it's given no Fermi level or mass."]}, "LAK, a meta-GGA made for gaps and bonding": {"k_mesh": "6×6×6, shifted off Γ", "spin": "It was started with a moment, and lost it.", "outcome": "Each dopant gives 1 free hole to the host's valence band, or 2.3×10²¹ cm⁻³.", "undoped_gap_eV": 1.193, "gap_change_eV": -0.165, "conduction_edge": {"shift_eV": 0.056, "weight_kept_percent": 93, "on_the_dopant_percent": 0.7}, "valence_edge": {"shift_eV": 0.221, "weight_kept_percent": 93, "on_the_dopant_percent": 5.8}, "next_valleys": [{"band": "conduction", "at": "0.25 of the way from K to H", "from_the_edge_when_undoped_eV": 0.162, "change_eV": null}], "free_holes": {"undoped_in_a_uniform_background": {"gap_change_eV": 0.006, "fermi_level_below_the_valence_edge_eV": 0.765, "optical_mass_in_electron_masses": 0.854, "unscreened_plasma_energy_eV": 1.93}, "undoped_with_rigid_bands": {"fermi_level_below_the_valence_edge_eV": 0.759, "optical_mass_in_electron_masses": 0.844, "optical_mass_by_axis": {"across c": 0.763, "along c": 1.07}, "unscreened_plasma_energy_eV": 1.94, "states_at_the_fermi_level_per_eV_cm3": 9.1e+21}}, "notes": ["We couldn't follow the unfolded band at the sampled k-points, where the dopant mixes strongly with it or another band crosses it, so it's given no Fermi level or mass."]}, "agreement": "The methods agree on the number of free carriers. At the undoped lattice the gap narrows in HSE06, r²SCAN, TASK and LAK."}, "run_times": ["PBEsol relaxation of a doped cell in VASP, 6 runs (72 atoms): 388 to 977 s each on 8 vCPUs (AMD EPYC).", "r²SCAN+rVV10 relaxation of a doped cell in VASP, 4 runs (24 to 72 atoms): 645 to 3,534 s each on 32 vCPUs (AMD EPYC, Intel Xeon).", "r²SCAN+rVV10 relaxation of a doped cell in VASP (24 atoms): 391 s on 8 vCPUs (AMD EPYC).", "r²SCAN bands of the doped cell in VASP, 2 runs (24 atoms): 395 to 479 s each on 16 vCPUs (AMD EPYC).", "r²SCAN+rVV10 relaxation of a doped cell in VASP (24 atoms): 220 s on 16 vCPUs (AMD EPYC).", "r²SCAN+rVV10 stress of the doped cell in VASP, 2 runs (24 atoms): 1,010 to 1,206 s each on 16 vCPUs (AMD EPYC).", "r²SCAN+rVV10 stress of the undoped cell in VASP (24 atoms): 889 s on 8 vCPUs (AMD EPYC).", "r²SCAN bands of the undoped cell in VASP (24 atoms): 267 s on 16 vCPUs (AMD EPYC).", "r²SCAN bands of the undoped cell with carriers in a uniform background in VASP (24 atoms): 276 s on 16 vCPUs (AMD EPYC).", "TASK bands of the doped cell in VASP (24 atoms): 626 s on 16 vCPUs (Intel Xeon).", "TASK bands of the undoped cell in VASP (24 atoms): 322 s on 16 vCPUs (AMD EPYC).", "TASK bands of the undoped cell with carriers in a uniform background in VASP (24 atoms): 290 s on 16 vCPUs (AMD EPYC).", "LAK bands of the doped cell in VASP (24 atoms): 492 s on 16 vCPUs (Intel Xeon).", "LAK bands of the undoped cell in VASP (24 atoms): 316 s on 16 vCPUs (AMD EPYC).", "LAK bands of the undoped cell with carriers in a uniform background in VASP (24 atoms): 334 s on 16 vCPUs (AMD EPYC).", "HSE06 bands of the doped cell in VASP (24 atoms): 4,087 s on 32 vCPUs (AMD EPYC).", "HSE06 bands of the undoped cell in VASP (24 atoms): 3,518 s on 32 vCPUs (AMD EPYC).", "HSE06 bands of the undoped cell with carriers in a uniform background in VASP (24 atoms): 3,606 s on 32 vCPUs (Intel Xeon)."]}